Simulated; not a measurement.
{"formula": "TlBa3US6", "space_group": "R-3c", "property": "relaxed structure and formation energy", "method": {"name": "r²SCAN+rVV10", "program": "dft", "known_error": "On compounds of Pa to Cm in our tests, with or without rVV10, it missed over 50 measured formation enthalpies by 0.07 to 0.08 eV per atom and 147 volumes by 2.2% on average. Its competing phases and elements may have used any of our builds. Put on one zero, their energies agreed within 0.13 meV per atom in nine of ten, but about one magnetic run in fifty ended in another state."}, "notes": ["A learned potential took the relaxation's first steps, and DFT finished it. No distortion of lower symmetry was looked for, except any that an order of spins or orbitals brings, so the crystal may be unstable against one.", "The values with spin–orbit coupling rest on a further run, with no atom moved and the spins started along c. All the others leave it out. With Pa to Cm we haven't tested the coupling's effect on the formation energy against measurement, and it can differ much between functionals and between programs.", "The hull is built from a list of measured and predicted phases of these elements, in the same method. Most of those were relaxed by a learned potential and then loosely by DFT, which in a few left the potential's cell as it was.", "In our tests the cohesive energies of Th to Cm missed by up to 1 eV per atom.", "Without spin–orbit coupling, which lowers free atoms of Tl, Pb, Bi and Po, the cohesive energy is too high.", "Our list of phases has no other structure of this formula, so none was compared.", "A partly filled 5f shell has several states in r²SCAN, and a calculation can end in one that is up to 0.1 eV per atom above the lowest, with another gap and another ranking of the magnetic orders.", "The moments on uranium are the spins alone, without the orbital moment, which opposes the spin and is usually as large or larger. The real moments on uranium, and their order, may be quite different, or they may vanish.", "Uranium has no stable isotope, so this crystal is radioactive.", "With spin–orbit coupling a gap in r²SCAN+rVV10 is usually too narrow, so it needn't be nearer the real one than the gap without.", "r²SCAN+rVV10 can choose the wrong magnetic order, or give one to a crystal that really has none."], "values": {"formation_energy_eV_per_atom": -1.988, "energy_above_hull_meV_per_atom": 0, "cohesive_energy_eV_per_atom": 5.03, "band_gap_eV": 1.35, "gap_is_direct": false, "least_direct_gap_eV": 1.38, "density_g_per_cm3": 5.43, "volume_Å3_per_atom": 29.09, "magnetic_order": "antiferromagnetic", "kind_of_order_is_decided_in_this_method": true, "net_moment_μB_per_formula_unit": 0.0, "formation_energy_with_spin_orbit_eV_per_atom": -1.985, "band_gap_with_spin_orbit_eV": 1.15, "dimensions_of_bonding": 3, "is_polar": false, "nearest_neighbours_Å": {"U–S": 2.63, "Tl–S": 3.17, "Ba–S": 3.24}, "neighbours": {"Tl": "6 S at 3.17 Å [distorted TlS₆ trigonal prism]", "Ba": "8 S at 3.24 to 3.42 Å", "U": "6 S at 2.63 Å [US₆ octahedron]", "S": "1 U at 2.63 Å, 1 Tl at 3.17 Å and 4 Ba at 3.24 to 3.42 Å"}, "shortest_distances_of_other_pairs_Å": {"Tl–U": 3.82}, "lowest_mixture_of_other_formulas": [{"formula": "Ba4US6", "space_group": "R-3c", "share_of_atoms": 0.5, "formation_energy_eV_per_atom": -2.307, "structure_is_by_analogy": true}, {"formula": "Tl3Ba2US6", "space_group": "C2/m", "share_of_atoms": 0.364, "formation_energy_eV_per_atom": -1.492, "structure_is_from": "Alexandria"}, {"formula": "Ba2US6", "space_group": "P4_2/nmc", "share_of_atoms": 0.136, "formation_energy_eV_per_atom": -1.781, "structure_is_from": "the Materials Project"}], "energy_above_that_mixture_meV_per_atom": -49}, "structure": {"cell": {"a": 12.04, "c": 15.295}, "sites": [["Tl", "6a", 0, 0, 0.25], ["Ba", "18e", 0.3656, 0, 0.25], ["U", "6b", 0, 0, 0], ["S", "36f", 0.0265, 0.191, 0.4021]], "relaxed_in": "r²SCAN+rVV10", "before_relaxation": {"source": "a guess, made by putting other elements into another crystal's structure, and relaxing or resizing it with learned potentials", "space_group": "R-3c", "cell": {"a": 12.123, "c": 15.368}, "sites": [["Tl", "6a", 0, 0, 0.25], ["Ba", "18e", 0.3678, 0, 0.25], ["U", "6b", 0, 0, 0], ["S", "36f", 0.0285, 0.1906, 0.4023]]}}, "notes_on_the_results": {"notes": ["Through its 6 S, Tl shares faces with 2 U, edges with 9 Ba, and corners with 6 Ba. Through its 8 S, Ba shares faces with 4 Ba and 2 U, edges with 3 Tl and 4 Ba, and corners with 2 Tl, 4 Ba and 2 U. Through its 6 S, U shares faces with 2 Tl and 6 Ba, and corners with 6 Ba.", "The formation energy is relative to hcp Tl, bcc Ba, α-U and orthorhombic S₈.", "The relaxed crystal is itself among the listed phases, one built by analogy with a form of Ba₃AgUS₆.", "The spins lie 7.4 Å or more apart and hardly couple, so they would be paramagnetic at all but the lowest temperatures.", "The band gap is indirect, from a point near k = (0, 0, 1) to the zone-boundary point k = (0, 0.5, 1). The least direct gap lies at the zone-boundary point k = (0, 0.5, 1). r²SCAN puts the filled 5f levels of uranium too high and the empty ones too low, so the real gap may be much wider than r²SCAN's. Here k is in the reciprocal axes of the conventional cell."]}, "run_times": {"relaxation_and_ground_state": ["The learned potential PET-OMat, first guess at the structure, which DFT may not use (22 atoms): 8 s on 4 vCPUs (AMD EPYC).", "r²SCAN+rVV10 single point, 8 runs (spin-polarised): from 12 s (22 atoms, 3×3×3 k-mesh, light settings) to 43 s (44 atoms, 8 k-points, light settings) on 16 vCPUs (Intel Xeon), summing to 3.3 min.", "r²SCAN+rVV10 single point, 2 runs (22 atoms, light settings): 23 s (3×3×3 k-mesh) and 37 s (16 k-points, spin-polarised) on 4 vCPUs (Intel Xeon).", "r²SCAN+rVV10 relaxation (22 atoms, 3×3×3 k-mesh, spin-polarised, 5 steps): 1.9 min on 16 vCPUs (Intel Xeon).", "r²SCAN+rVV10 single point with band energies, 3 runs (22 atoms, spin-polarised): from 16 s (3×3×3 k-mesh, bands at 13 k-points) to 45 s (54 k-points, bands at 17 k-points) on 16 vCPUs, summing to 90 s.", "r²SCAN+rVV10+SOC single point with band energies, 2 runs (22 atoms, 3×3×3 k-mesh): 69 s (with a search for the band edges over many further k-points) and 70 s (bands at 13 k-points) on 16 vCPUs (Intel Xeon).", "Together these used 2.5 vCPU-hours."]}}